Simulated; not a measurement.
{"formula": "Cd2GeSiAs4", "space_group": "I-4", "property": "point defect", "of": {"defect": "Li on Cd's site", "site": ["Cd", "2c", 0, 0.5, 0.25]}, "method": {"name": "r²SCAN+rVV10 supercell at one k-point, searched from several starting structures in PBEsol, corrected for its size, and set against HSE06's band edges", "program": "VASP 6.6.1, with our DFT code for the band edges and the permittivity, and pydefect 0.10.1 for the correction", "known_error": "Twenty-four acceptors' levels were 0.26 eV from measured ones on average, and mostly too deep; formation energies were 0.5 eV off for Schottky and Frenkel pairs, nearly all in halides, and a like calculation of neutral oxygen vacancies was 0.8 eV off."}, "notes": ["Only the nearest neighbours are listed, so longer bonds may be left out."], "caution": "Some of these results are doubtful; see the notes after them.", "structure": {"cell": {"a": 5.927, "c": 11.061}, "sites": [["Cd", "2a", 0, 0, 0], ["Cd", "2c", 0, 0.5, 0.25], ["Ge", "2b", 0, 0, 0.5], ["Si", "2d", 0, 0.5, 0.75], ["As", "8g", 0.2158, 0.2557, 0.6278]], "relaxed_in": "r²SCAN+rVV10", "starting_structure": "a calculated one from the Open Quantum Materials Database"}, "values": {"host_band_gap_eV": 1.01, "stable_charges": [0, -1], "transition_levels": [{"charges": "0/-1", "above_valence_band_eV": 0.02, "below_conduction_band_eV": 0.99, "kind": "shallow acceptor"}], "formation_energy_with_fermi_level_at_valence_band_top_eV": {"0": 0.84, "-1": 0.85}, "formation_energy_with_fermi_level_in_mid_gap_eV": 0.35, "growth_for_these_energies": {"favours_the_defect": "most", "chemical_potentials_from_elements_at_0_K_eV": {"Li": -1.29, "Cd": -0.35}, "in_equilibrium_with": ["solid CdSiAs₂ from the Materials Project", "solid GeAs₂ from the Materials Project", "solid GeAs from the Materials Project", "solid LiCdAs from the Materials Project"]}}, "ground_state": {"method": "r²SCAN+rVV10", "program": "our DFT code", "energy_above_hull_meV_per_atom": 0, "magnetic_order": "none"}, "notes_on_the_results": {"notes": ["Charges from +1 to −1 were calculated, in a supercell of 48 atoms whose images lie 10.9 Å apart. There, at one mean-value k-point, away from Γ, VASP relaxed nine defect structures with PBEsol, and then, with r²SCAN+rVV10, the best at each charge that the defect held. A relaxation stops, often at its first step in the second functional, once it is predicted to gain under 4 meV more in the first or 8 meV in the second, and that gain is counted. One that runs out of steps may have up to 50 meV left. The size correction (after Kumagai and Oba) uses a static permittivity of 14.9 to 15.0 by axis. Of two sites it is on the one that is lowest at a charge of −1, by 0.05 eV in PBEsol. Its other charges were started only there, and on another site its levels may differ.", "Aligned by the mean electrostatic potential, HSE06's valence-band top lies 0.16 eV below r²SCAN+rVV10's, and its conduction-band bottom 0.20 eV above r²SCAN+rVV10's, whose gap is 0.65 eV with the supercell's settings. Unless it is said below, a deep level stays put while those edges move, so its depth changes by that edge's shift.", "The level (0/−1) is shallow: no deeper state of its hole was found by a search that began in PBEsol, and a hydrogen-like model with a calculated band mass of 0.27 free-electron masses binds it by roughly 0.016 eV.", "At a charge of −1, it has 4 As at 2.51 Å, where Cd had 4 As at 2.64 Å.", "With the Fermi level less than 0.16 eV below the conduction-band bottom its energy is below zero, so it would form until it had pushed the Fermi level back.", "The remaining notes are on the crystal's structure and ground state.", "At its size, the gap in r²SCAN+rVV10 is typically 20 to 40% too narrow, by our tests, and can be under half the real one."]}, "run_times": {"this_property": ["Our DFT code, r²SCAN single point, 2 runs (8 atoms): 8 s (4×4×4 k-mesh) and 16 s (200 k-points) on 4 vCPUs (AMD EPYC).", "Our DFT code, r²SCAN single point with band energies, 3 runs (8 atoms): from 13 s (128 k-points, bands at 3 k-points) to 30 s (128 k-points, bands at 97 k-points) on 4 vCPUs (AMD EPYC), summing to 56 s.", "Our DFT code, HSE06 single point with band energies (8 atoms, 75 k-points, bands at 2 k-points): 71 s on 16 vCPUs (AMD EPYC).", "Our DFT code, r²SCAN DFPT Γ-point phonons, permittivity and Born charges with their ground state (8 atoms, 200 k-points, further k-points of its own for the field's response): 2.4 min on 16 vCPUs (AMD EPYC).", "pydefect, finite-size charge corrections, 8 runs: 2 to 3 s each on 4 vCPUs (AMD EPYC), summing to 18 s.", "Its runs, timed or not, include those on the perfect crystal, and any on an element, but not those behind its hull of competing phases."]}}